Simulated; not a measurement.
{"formula": "Pb2InBr5", "space_group": "P2_1/c", "property": "electric field gradients and quadrupole couplings", "method": {"name": "r²SCAN+rVV10", "program": "dft", "known_error": "In our tests on 74 crystals, 83 quadrupole couplings of various elements lay typically 10% from the measured ones, and within 25% four times in five, though small ones can be far off."}, "notes": ["The gradients are for atoms at rest. Vzz is the tensor's principal value of largest size. A coupling is the size of eQVzz/h, for the isotope's tabulated quadrupole moment Q (Stone, IAEA, INDC(NDS)-0833, 2021). A site's number counts its element's sites in the structure's order.", "Spin–orbit coupling is left out, which can move the gradients at and beside Pb and In. In our tests it moved some heavy elements' by next to nothing, and Bi's in Bi₂Se₃ by over half.", "We haven't compared a gradient at Pb1 and Pb2 with measurement, so the known error doesn't cover it.", "The remaining notes are on the crystal's structure and ground state.", "Without spin–orbit coupling, the gap in r²SCAN+rVV10 of a halide of Tl or Pb is typically about 10% too narrow.", "With spin–orbit coupling a gap in r²SCAN+rVV10 is usually too narrow, so it needn't be nearer the real one than the gap without."], "caution": "Some of these results are doubtful; see the notes after them.", "structure": {"cell": {"a": 9.242, "b": 8.26, "c": 12.989, "beta": 90.34}, "sites": [["Pb", "4e", 0.0086, 0.014, 0.1776], ["Pb", "4e", 0.2549, 0.0742, 0.4933], ["In", "4e", 0.4898, 0.5389, 0.3308], ["Br", "4e", 0.0435, 0.6662, 0.0961], ["Br", "4e", 0.225, 0.0365, 0.9986], ["Br", "4e", 0.2298, 0.6556, 0.8124], ["Br", "4e", 0.2342, 0.187, 0.7233], ["Br", "4e", 0.4567, 0.6764, 0.0877]], "relaxed_in": "r²SCAN+rVV10", "starting_structure": "a calculated one from the Materials Cloud three-dimensional crystals database, as copied in the data set Massive Atomic Diversity"}, "values": {"sites": {"Pb1": {"Vzz_1e21_V_per_m2": 4.87, "asymmetry": 0.19}, "Pb2": {"Vzz_1e21_V_per_m2": -6.42, "asymmetry": 0.6}, "In": {"Vzz_1e21_V_per_m2": 2.1, "asymmetry": 0.92, "isotope": "115In", "quadrupole_coupling_size_MHz": 39.3, "highest_NQR_line_MHz": 6.08}, "Br1": {"Vzz_1e21_V_per_m2": 9.34, "asymmetry": 0.22, "Vzz_axis": "at 16° to its shortest bond (to Pb)", "isotope": "79Br", "quadrupole_coupling_size_MHz": 69.7, "highest_NQR_line_MHz": 35.2}, "Br2": {"Vzz_1e21_V_per_m2": -8.97, "asymmetry": 0.38, "Vzz_axis": "at 89° to its shortest bond (to Pb)", "isotope": "79Br", "quadrupole_coupling_size_MHz": 67.0, "highest_NQR_line_MHz": 34.3}, "Br3": {"Vzz_1e21_V_per_m2": -8.16, "asymmetry": 0.73, "Vzz_axis": "at 68° to its shortest bond (to Pb)", "isotope": "79Br", "quadrupole_coupling_size_MHz": 60.9, "highest_NQR_line_MHz": 33.1}, "Br4": {"Vzz_1e21_V_per_m2": 5.19, "asymmetry": 0.99, "isotope": "79Br", "quadrupole_coupling_size_MHz": 38.7, "highest_NQR_line_MHz": 22.3}, "Br5": {"Vzz_1e21_V_per_m2": -8.08, "asymmetry": 0.76, "Vzz_axis": "at 84° to its shortest bond (to Pb)", "isotope": "79Br", "quadrupole_coupling_size_MHz": 60.3, "highest_NQR_line_MHz": 32.9}}}, "ground_state": {"method": "r²SCAN+rVV10", "program": "dft", "energy_above_hull_meV_per_atom": 0, "magnetic_order": "none"}, "notes_on_the_results": {"notes": ["By Löwdin's projections, Br1's p orbital along the axis of Vzz holds 1.73 electrons, and the two across it 1.83 each on average; Br2's p orbital along the axis of Vzz holds 1.85 electrons, and the two across it 1.77 each on average; Br3's p orbital along the axis of Vzz holds 1.85 electrons, and the two across it 1.76 each on average. These counts move charge from anions to cations, so they compare only between sites with like neighbours, and to about 0.03 electron. In our tests an imbalance of under 0.2 electron followed the gradient poorly.", "Where the asymmetry is near 1, Vzz's sign and axis say little.", "The remaining notes are on the crystal's structure and ground state.", "An estimate puts this formula's other structure higher. It rests on a stored DFT result in the DFT code's r²SCAN, shifted by a fit to the scale of the DFT code's r²SCAN+rVV10. Only the shift depends on a structure that a learned potential relaxed.", "The ground state's band edges weren't searched for again with spin–orbit coupling, so its gap with that may be too wide."]}, "run_times": {"this_property": ["r²SCAN+rVV10 single point with electric field gradients (32 atoms, 48 k-points): 25 s on 16 vCPUs (AMD EPYC).", "r²SCAN+rVV10 single point (32 atoms, 48 k-points): 45 s on 16 vCPUs (AMD EPYC).", "Together these used 19 vCPU-minutes."]}}